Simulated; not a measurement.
{"subject": "A step of wet etching: the Si–N bond of SiF₃–NHSi(NH₂)₃, attacked in water by water, with 3 further water molecules", "context": "The cluster is a free molecule that stands for one site of silicon nitride, with no lattice to hold it. The etchant is met in rinses and every aqueous bath. Clusters and etchants are crossed systematically, so this needn't be a workable etch, and one step's rate isn't a film's etch rate.", "cluster_smiles": "N[Si](N)(N)[NH:2][Si:1](F)(F)F", "etchant_smiles": "[OH2:3]", "numbered_atoms": "1 is the centre, 2 leaves it, and 3 or an atom like it attacks. Protons on N, O, S and halogens are free to move, so the names are of the starting forms.", "total_charge": 0, "method": {"search": "A learned potential (OrbMol-v2), with a correction for the solvent that we fitted to DFT, searched at random for the complexes, intermediates and saddles, with protons passing directly or by way of the other molecules. It kept only paths on which the named etchant breaks the named bond, though a water may bind the centre too, and which leave the cluster's other bonds whole. So an attack by another of the molecules, on another bond or on a capping group may be faster. Most of that search ran on a quicker network that we taught to copy the potential, which then refined the lowest. All structures are closed shells, so no path by way of radicals, or of the solid's own electrons and holes, was searched.", "structures_and_vibrations": "B3LYP-D4 in PySCF, in a C-PCM continuum of water with SMD's radii (but at least 2 Å for metals), then converged the lowest candidates, followed each saddle downhill to both its ends by relaxations in short steps, and gave the vibrations, by differences of its forces. Its basis is def2-SVP on H to F, and def2-TZVP on heavier atoms without the main groups' f functions, with diffuse functions on N, chalcogens and halogens. Every structure, vibration and energy here is from DFT or beyond. ", "energies": "Final energies are single points by PySCF, in the def2-TZVPD basis with density fitting, in SMD's continuum of water at 25 °C, with SMD18's radii for Br and I and at least 2 Å for each metal. Elements past Kr have def2's scalar-relativistic core potentials, and there is no other relativity, no spin–orbit coupling and no counterpoise correction. The second continuum is C-PCM, with 1.2 times the van der Waals radii (1.32 Å for H, and at least 2.4 Å for metals) and no surface tensions. The values in a vacuum are on the same structures. There most ions with two or more negative charges don't bind their last electrons, which only the basis holds in. CCSD(T) is a composite estimate of its basis limit in a vacuum, with ωB97M-V's solvation energy added: Hartree–Fock in quadruple zeta, MP2's correlation extrapolated from triple and quadruple zeta (both by PySCF), and Psi4's DLPNO-CCSD(T) less its local MP2 in triple zeta, with its normal cut-offs, but for a tight one on pairs and looser ones on triples. The bases are jun-cc-pV(n+d)Z for H, B to F and Al to Cl, cc-pwCVnZ for the d block, and aug-cc-pwCVnZ less its highest diffuse shell for the heavier p block, with core potentials from Cu on. The d block's outer cores and the heavier p block's d shells are correlated, and other cores are frozen. On 14 small reactions of ours, the local approximation was 0.014 eV (0.6% of their mean size) from canonical CCSD(T) on average, and at most 0.04 eV (3%), and bound every complex a little too weakly.", "charges_and_bond_orders": "Charges, Wiberg's bond orders (both in intrinsic atomic orbitals) and frontier levels are ωB97M-V's in SMD. Atoms are numbered by their lines in that point's own structure, and angles are in degrees.", "free_energies": "A free energy adds to each method's energy the zero-point and thermal terms of a rigid rotor and harmonic oscillator, with Grimme's free-rotor entropy for soft modes, at 1 mol/L. Each state is the lowest arrangement that was found for it, with no symmetry number or entropy of conformers, so values are for one bond. Changes of conformer and of hydrogen bonds, the moves of protons away from an intermediate's centre or within the reactants' and products' complexes, and a metal's uptake of water are all taken to be fast.", "barriers_and_rates": "The barrier is the largest rise in free energy along the path, from the separate reactants, their complex, or any intermediate that is reached before that rise's top. B3LYP-D4, with estimated thermal terms, judges which minima off the path are so reached. But where such a minimum seemed deep enough to raise the barrier, and its way in lay within about 30 kJ/mol of that top, ωB97M-V at 25 °C settles it for all methods. Every method's barrier is along the path that is lowest by ωB97M-V, which needn't be its own lowest. Rates are Eyring's, with no tunnelling or recrossing. The continuum is that of pure water at 25 °C at every temperature, which is a rough stand-in for a hot or concentrated bath, and its own entropy is counted in the energy. Bringing molecules together costs a gas's entropy here, so a barrier from the separate reactants probably grows too fast with temperature, by roughly 15 kJ/mol in 100 K, and these rates give no reliable activation energy."}, "known_errors": "These calculations missed their check against measurements, in every method. On 31 measured rates of molecules in water, ωB97M-V's barriers are 13 kJ/mol (17%) off on average, which is over a hundredfold in rate. It orders 49 of 53 clearly different pairs of molecules' rates rightly, but its differences are about as far off as the measured ones are large. Against 19 etch rates of Si, Ge and their compounds, each taken as one site's barrier, it's 27 kJ/mol (30%) off, and orders only 16 of 21 clear pairs rightly, so it doesn't predict selectivities. Its 22 activation energies are 30 kJ/mol (51%) too low on average. No molecule tested an oxidation, fluoride's attack on Si, or any bond of Si or Ge but Si–O, and nothing tested HfO₂, ZrO₂, a low-k film or any III–V compound but AlN. For Si–N bonds, ωB97M-V's barriers are 38 kJ/mol (40%) too low on average against six etch rates of silicon nitride, and they wrongly make it faster than silica in dilute HF. In our own tests, three new searches in place of the one, with an earlier and less thorough way of following them up, moved 102 barriers by 4 kJ/mol (6%) on average, 13 of them by over 10, and by at most 26. Converging and vibrating the structures again in a triple-zeta basis on every atom moved 21 smaller cases' barriers by 1.2 kJ/mol (1.4%) on average, and by at most 4. The forces leave out the grid's response. Adding it, on a finer grid, moved 34 structures' free energies by 0.3 kJ/mol on average (0.4% of a typical barrier), and by at most 3.", "separate_reactants": {"about": "The zero of every level is the cluster alone at 1 mol/L, and the etchant together with its waters at 13.8 mol/L, which is pure water's 55.3 shared among such clusters, each in the continuum.", "cluster": {"centre": "Si6", "centre's_charge": 2.07, "centre's_neighbours": [{"atoms": "Si6–N5", "group": "NH(Si), which leaves", "length_ang": 1.663, "bond_order": 0.88, "charge": -1.23, "hydrogen_bonds_accepted": 0}, {"atoms": "Si6–F7", "group": "F", "length_ang": 1.598, "bond_order": 0.64, "charge": -0.58, "hydrogen_bonds_accepted": 0, "angle_from_the_leaving_atom": 115}, {"atoms": "Si6–F8", "group": "F", "length_ang": 1.597, "bond_order": 0.64, "charge": -0.57, "hydrogen_bonds_accepted": 0, "angle_from_the_leaving_atom": 115}, {"atoms": "Si6–F9", "group": "F", "length_ang": 1.597, "bond_order": 0.65, "charge": -0.57, "hydrogen_bonds_accepted": 0, "angle_from_the_leaving_atom": 111}], "highest_filled_eV": -9.478, "lowest_empty_eV": 0.656}, "etchant_with_its_waters": {"molecules": "4 H₂O", "highest_filled_eV": -11.552}}, "mechanism": "associative: the centre takes a new group, and the bond breaks afterwards", "lowest_path_found": [{"point": "the reactants' complex", "molecules": "Si₂H₇N₄F₃ + 4 H₂O", "free_energy_at_25_C_kJ_per_mol": {"ωB97M-V": 13.3, "PBE0-D3(BJ)": 5.9, "r²SCAN-D4": 5.8, "LC-ωPBE-D3(BJ)": 12.9, "ωB97M-V in C-PCM": 17.9}, "energy_without_thermal_terms_by_ωB97M-V_kJ_per_mol": -41.0, "centre": "Si6", "centre's_charge": 2.07, "centre's_neighbours": [{"atoms": "Si6–N5", "group": "NH(Si), which leaves", "length_ang": 1.662, "bond_order": 0.87, "charge": -1.23, "hydrogen_bonds_accepted": 0}, {"atoms": "Si6–F7", "group": "F", "length_ang": 1.596, "bond_order": 0.65, "charge": -0.57, "hydrogen_bonds_accepted": 0, "angle_from_the_leaving_atom": 111}, {"atoms": "Si6–F8", "group": "F", "length_ang": 1.597, "bond_order": 0.64, "charge": -0.57, "hydrogen_bonds_accepted": 0, "angle_from_the_leaving_atom": 115}, {"atoms": "Si6–F9", "group": "F", "length_ang": 1.597, "bond_order": 0.64, "charge": -0.57, "hydrogen_bonds_accepted": 0, "angle_from_the_leaving_atom": 116}]}, {"point": "saddle 1", "what": "Between the two ends of its descents, Si6–O13 forms.", "unstable_mode_per_cm": "28i", "that_mode_mostly_changes": ["Si6–O13"], "free_energy_at_25_C_kJ_per_mol": {"ωB97M-V": 23.7, "PBE0-D3(BJ)": 17.6, "r²SCAN-D4": 18.0, "LC-ωPBE-D3(BJ)": 22.3, "ωB97M-V in C-PCM": 26.7}, "energy_without_thermal_terms_by_ωB97M-V_kJ_per_mol": -26.2, "centre": "Si6", "centre's_charge": 2.07, "centre's_neighbours": [{"atoms": "Si6–N5", "group": "NH(Si), which leaves", "length_ang": 1.66, "bond_order": 0.87, "charge": -1.23, "hydrogen_bonds_accepted": 0}, {"atoms": "Si6–F7", "group": "F", "length_ang": 1.596, "bond_order": 0.65, "charge": -0.57, "hydrogen_bonds_accepted": 0, "angle_from_the_leaving_atom": 116}, {"atoms": "Si6–F8", "group": "F", "length_ang": 1.595, "bond_order": 0.65, "charge": -0.57, "hydrogen_bonds_accepted": 0, "angle_from_the_leaving_atom": 111}, {"atoms": "Si6–F9", "group": "F", "length_ang": 1.597, "bond_order": 0.65, "charge": -0.57, "hydrogen_bonds_accepted": 0, "angle_from_the_leaving_atom": 114}, {"atoms": "Si6–O13", "group": "OH₂", "length_ang": 3.24, "bond_order": 0, "charge": -0.82, "hydrogen_bonds_accepted": 1, "angle_from_the_leaving_atom": 65}]}, {"point": "intermediate 1", "what": "an adduct", "molecules": "Si₂H₉N₄OF₃ + 3 H₂O", "free_energy_at_25_C_kJ_per_mol": {"ωB97M-V": 13.2, "PBE0-D3(BJ)": 2.6, "r²SCAN-D4": 0.7, "LC-ωPBE-D3(BJ)": 6.2, "ωB97M-V in C-PCM": 15.8}, "energy_without_thermal_terms_by_ωB97M-V_kJ_per_mol": -45.3, "centre": "Si6", "centre's_charge": 1.97, "centre's_neighbours": [{"atoms": "Si6–N5", "group": "NH(Si), which leaves", "length_ang": 1.719, "bond_order": 0.79, "charge": -1.2, "hydrogen_bonds_accepted": 0}, {"atoms": "Si6–F7", "group": "F", "length_ang": 1.637, "bond_order": 0.59, "charge": -0.6, "hydrogen_bonds_accepted": 0, "angle_from_the_leaving_atom": 125}, {"atoms": "Si6–F8", "group": "F", "length_ang": 1.648, "bond_order": 0.57, "charge": -0.59, "hydrogen_bonds_accepted": 1, "angle_from_the_leaving_atom": 123}, {"atoms": "Si6–F9", "group": "F", "length_ang": 1.689, "bond_order": 0.53, "charge": -0.64, "hydrogen_bonds_accepted": 0, "angle_from_the_leaving_atom": 93}, {"atoms": "Si6–O10", "group": "OH₂", "length_ang": 1.83, "bond_order": 0.46, "charge": -0.75, "hydrogen_bonds_accepted": 0, "angle_from_the_leaving_atom": 91}], "imaginary_modes_counted_as_real_per_cm": ["13i"]}, {"point": "saddle 2", "what": "Between the two ends of its descents, H28 moves from O13 to N1.", "unstable_mode_per_cm": "568i", "that_mode_mostly_changes": ["N1–H28", "O13–H28"], "free_energy_at_25_C_kJ_per_mol": {"ωB97M-V": 12.2, "PBE0-D3(BJ)": -0.4, "r²SCAN-D4": -3.3, "LC-ωPBE-D3(BJ)": 3.1, "ωB97M-V in C-PCM": 15.2}, "energy_without_thermal_terms_by_ωB97M-V_kJ_per_mol": -42.3, "note": "By ωB97M-V, with the thermal terms, it lies under a neighbouring minimum, and so is no barrier from that side.", "centre": "Si6", "centre's_charge": 1.97, "centre's_neighbours": [{"atoms": "Si6–N5", "group": "NH(Si), which leaves", "length_ang": 1.727, "bond_order": 0.77, "charge": -1.2, "hydrogen_bonds_accepted": 0}, {"atoms": "Si6–F7", "group": "F", "length_ang": 1.697, "bond_order": 0.52, "charge": -0.65, "hydrogen_bonds_accepted": 0, "angle_from_the_leaving_atom": 92}, {"atoms": "Si6–F8", "group": "F", "length_ang": 1.642, "bond_order": 0.59, "charge": -0.6, "hydrogen_bonds_accepted": 0, "angle_from_the_leaving_atom": 124}, {"atoms": "Si6–F9", "group": "F", "length_ang": 1.653, "bond_order": 0.57, "charge": -0.59, "hydrogen_bonds_accepted": 1, "angle_from_the_leaving_atom": 122}, {"atoms": "Si6–O13", "group": "OH₂", "length_ang": 1.795, "bond_order": 0.5, "charge": -0.79, "hydrogen_bonds_accepted": 0, "angle_from_the_leaving_atom": 92}], "other_changing_bonds": [{"atoms": "N1–H28", "length_ang": 1.369, "bond_order": 0.35}, {"atoms": "O13–H28", "length_ang": 1.14, "bond_order": 0.49}]}, {"point": "intermediate 2", "what": "an adduct", "molecules": "Si₂H₉N₄OF₃ + 3 H₂O", "free_energy_at_25_C_kJ_per_mol": {"ωB97M-V": -39.2, "PBE0-D3(BJ)": -39.6, "r²SCAN-D4": -43.3, "LC-ωPBE-D3(BJ)": -43.7, "ωB97M-V in C-PCM": -32.6}, "energy_without_thermal_terms_by_ωB97M-V_kJ_per_mol": -99.6, "centre": "Si6", "centre's_charge": 1.95, "centre's_neighbours": [{"atoms": "Si6–N5", "group": "NH(Si), which leaves", "length_ang": 1.73, "bond_order": 0.74, "charge": -1.2, "hydrogen_bonds_accepted": 0}, {"atoms": "Si6–F7", "group": "F", "length_ang": 1.643, "bond_order": 0.59, "charge": -0.6, "hydrogen_bonds_accepted": 0, "angle_from_the_leaving_atom": 121}, {"atoms": "Si6–F8", "group": "F", "length_ang": 1.722, "bond_order": 0.47, "charge": -0.63, "hydrogen_bonds_accepted": 1, "angle_from_the_leaving_atom": 91}, {"atoms": "Si6–F9", "group": "F", "length_ang": 1.729, "bond_order": 0.47, "charge": -0.64, "hydrogen_bonds_accepted": 0, "angle_from_the_leaving_atom": 91}, {"atoms": "Si6–O12", "group": "OH", "length_ang": 1.68, "bond_order": 0.68, "charge": -0.89, "hydrogen_bonds_accepted": 1, "angle_from_the_leaving_atom": 123}]}, {"point": "saddle 3", "what": "Between the two ends of its descents, H26 moves from O12 to N5.", "unstable_mode_per_cm": "844i", "that_mode_mostly_changes": ["N5–H26", "O12–H26"], "free_energy_at_25_C_kJ_per_mol": {"ωB97M-V": 17.2, "PBE0-D3(BJ)": 5.9, "r²SCAN-D4": -0.4, "LC-ωPBE-D3(BJ)": 8.9, "ωB97M-V in C-PCM": 24.3}, "energy_without_thermal_terms_by_ωB97M-V_kJ_per_mol": -40.0, "centre": "Si6", "centre's_charge": 1.98, "centre's_neighbours": [{"atoms": "Si6–N5", "group": "NH(Si), which leaves", "length_ang": 1.788, "bond_order": 0.63, "charge": -1.11, "hydrogen_bonds_accepted": 1}, {"atoms": "Si6–F7", "group": "F", "length_ang": 1.641, "bond_order": 0.6, "charge": -0.6, "hydrogen_bonds_accepted": 0, "angle_from_the_leaving_atom": 118}, {"atoms": "Si6–F8", "group": "F", "length_ang": 1.694, "bond_order": 0.51, "charge": -0.65, "hydrogen_bonds_accepted": 0, "angle_from_the_leaving_atom": 90}, {"atoms": "Si6–F9", "group": "F", "length_ang": 1.711, "bond_order": 0.49, "charge": -0.64, "hydrogen_bonds_accepted": 0, "angle_from_the_leaving_atom": 91}, {"atoms": "Si6–O11", "group": "OH", "length_ang": 1.676, "bond_order": 0.7, "charge": -0.88, "hydrogen_bonds_accepted": 1, "angle_from_the_leaving_atom": 122}], "other_changing_bonds": [{"atoms": "N5–H26", "length_ang": 1.368, "bond_order": 0.36}, {"atoms": "O12–H26", "length_ang": 1.173, "bond_order": 0.47}]}, {"point": "intermediate 3", "what": "an adduct", "molecules": "Si₂H₉N₄OF₃ + 3 H₂O", "free_energy_at_25_C_kJ_per_mol": {"ωB97M-V": -18.0, "PBE0-D3(BJ)": -20.5, "r²SCAN-D4": -25.5, "LC-ωPBE-D3(BJ)": -22.4, "ωB97M-V in C-PCM": -12.7}, "energy_without_thermal_terms_by_ωB97M-V_kJ_per_mol": -80.5, "centre": "Si6", "centre's_charge": 2.01, "centre's_neighbours": [{"atoms": "Si6–N5", "group": "NH₂(Si), which leaves", "length_ang": 1.961, "bond_order": 0.44, "charge": -0.95, "hydrogen_bonds_accepted": 0}, {"atoms": "Si6–F7", "group": "F", "length_ang": 1.634, "bond_order": 0.59, "charge": -0.59, "hydrogen_bonds_accepted": 0, "angle_from_the_leaving_atom": 87}, {"atoms": "Si6–F8", "group": "F", "length_ang": 1.678, "bond_order": 0.55, "charge": -0.63, "hydrogen_bonds_accepted": 0, "angle_from_the_leaving_atom": 177}, {"atoms": "Si6–F9", "group": "F", "length_ang": 1.632, "bond_order": 0.59, "charge": -0.6, "hydrogen_bonds_accepted": 0, "angle_from_the_leaving_atom": 88}, {"atoms": "Si6–O10", "group": "OH", "length_ang": 1.638, "bond_order": 0.74, "charge": -0.91, "hydrogen_bonds_accepted": 1, "angle_from_the_leaving_atom": 88}], "imaginary_modes_counted_as_real_per_cm": ["16i"]}, {"point": "saddle 4", "what": "Between the two ends of its descents, Si6–N5 breaks and H15 moves from O10 to N1.", "unstable_mode_per_cm": "868i", "that_mode_mostly_changes": ["O10–H15", "N1–H15"], "free_energy_at_25_C_kJ_per_mol": {"ωB97M-V": 1.8, "PBE0-D3(BJ)": -8.0, "r²SCAN-D4": -14.2, "LC-ωPBE-D3(BJ)": -5.6, "ωB97M-V in C-PCM": 7.0}, "energy_without_thermal_terms_by_ωB97M-V_kJ_per_mol": -49.3, "centre": "Si6", "centre's_charge": 1.98, "centre's_neighbours": [{"atoms": "Si6–N5", "group": "NH₂(Si), which leaves", "length_ang": 2.069, "bond_order": 0.37, "charge": -0.97, "hydrogen_bonds_accepted": 0}, {"atoms": "Si6–F7", "group": "F", "length_ang": 1.638, "bond_order": 0.58, "charge": -0.6, "hydrogen_bonds_accepted": 0, "angle_from_the_leaving_atom": 84}, {"atoms": "Si6–F8", "group": "F", "length_ang": 1.64, "bond_order": 0.58, "charge": -0.6, "hydrogen_bonds_accepted": 0, "angle_from_the_leaving_atom": 85}, {"atoms": "Si6–F9", "group": "F", "length_ang": 1.678, "bond_order": 0.55, "charge": -0.64, "hydrogen_bonds_accepted": 0, "angle_from_the_leaving_atom": 171}, {"atoms": "Si6–O10", "group": "O", "length_ang": 1.607, "bond_order": 0.86, "charge": -1.03, "hydrogen_bonds_accepted": 2, "angle_from_the_leaving_atom": 91}], "other_changing_bonds": [{"atoms": "N1–H15", "length_ang": 1.243, "bond_order": 0.47}, {"atoms": "O10–H15", "length_ang": 1.265, "bond_order": 0.37}]}, {"point": "the products' complex", "molecules": "SiH₂O₂F₃⁻ + SiH₉N₄⁺ + 2 H₂O", "free_energy_at_25_C_kJ_per_mol": {"ωB97M-V": -49.8, "PBE0-D3(BJ)": -53.4, "r²SCAN-D4": -61.6, "LC-ωPBE-D3(BJ)": -52.9, "ωB97M-V in C-PCM": -41.2}, "energy_without_thermal_terms_by_ωB97M-V_kJ_per_mol": -125.3, "centre": "Si6", "centre's_charge": 1.99, "centre's_neighbours": [{"atoms": "Si6–N5", "group": "NH₂(Si), which leaves", "length_ang": 3.99, "bond_order": 0, "charge": -1.02, "hydrogen_bonds_accepted": 1}, {"atoms": "Si6–F7", "group": "F", "length_ang": 1.715, "bond_order": 0.48, "charge": -0.64, "hydrogen_bonds_accepted": 1}, {"atoms": "Si6–F8", "group": "F", "length_ang": 1.644, "bond_order": 0.59, "charge": -0.61, "hydrogen_bonds_accepted": 0}, {"atoms": "Si6–F9", "group": "F", "length_ang": 1.707, "bond_order": 0.5, "charge": -0.66, "hydrogen_bonds_accepted": 0}, {"atoms": "Si6–O12", "group": "OH", "length_ang": 1.663, "bond_order": 0.71, "charge": -0.91, "hydrogen_bonds_accepted": 1}, {"atoms": "Si6–O13", "group": "OH", "length_ang": 1.681, "bond_order": 0.68, "charge": -0.9, "hydrogen_bonds_accepted": 1}]}], "barrier": {"at_25_C_kJ_per_mol": {"ωB97M-V": 56.4, "PBE0-D3(BJ)": 45.5, "r²SCAN-D4": 42.9, "LC-ωPBE-D3(BJ)": 52.6, "ωB97M-V in C-PCM": 56.9}, "range_over_the_methods_kJ_per_mol": 14.0, "that_range_as_percent_of_ωB97M-V's_barrier": 25, "by_ωB97M-V_it_runs": "from intermediate 2 to saddle 3", "its_parts_by_ωB97M-V_kJ_per_mol": {"energy_in_a_vacuum": 22.4, "the_continuum": 37.2, "zero_point_energy": -8.6, "thermal_enthalpy": -5.4, "minus_T_times_entropy": 10.7}, "the_same_rise_by_the_structures'_B3LYP-D4_kJ_per_mol": 48.8}, "rates": [{"celsius": 25, "barrier_by_ωB97M-V_kJ_per_mol": 56.4, "log10_of_the_rate_per_second_in_pure_water": {"ωB97M-V": 2.9, "PBE0-D3(BJ)": 4.8, "r²SCAN-D4": 5.3, "LC-ωPBE-D3(BJ)": 3.6, "ωB97M-V in C-PCM": 2.8}}, {"celsius": 80, "barrier_by_ωB97M-V_kJ_per_mol": 58.1, "log10_of_the_rate_per_second_in_pure_water": {"ωB97M-V": 4.3, "PBE0-D3(BJ)": 5.9, "r²SCAN-D4": 6.3, "LC-ωPBE-D3(BJ)": 4.8, "ωB97M-V in C-PCM": 4.2}}, {"celsius": 160, "barrier_by_ωB97M-V_kJ_per_mol": 60.9, "log10_of_the_rate_per_second_in_pure_water": {"ωB97M-V": 5.6, "PBE0-D3(BJ)": 6.9, "r²SCAN-D4": 7.2, "LC-ωPBE-D3(BJ)": 6.1, "ωB97M-V in C-PCM": 5.5}}], "net_reaction": {"about": "That bond's reaction with the neutral reagent, between separate molecules in the continuum with no explicit water, each at 1 mol/L but for water, which is pure. Against eight measured equilibria, ωB97M-V's net reactions are 28 kJ/mol (109%) too favourable for the four in which HF replaces a borate's OH, and 6 (47%) off on average for the rest.", "smiles": "N[Si](N)(N)N[Si](F)(F)F + O >> N[Si](N)(N)N + O[Si](F)(F)F", "free_energy_at_25_C_kJ_per_mol": {"ωB97M-V": -18.7, "PBE0-D3(BJ)": -16.4, "r²SCAN-D4": -21.6, "LC-ωPBE-D3(BJ)": -14.0, "CCSD(T)": -21.5, "ωB97M-V in C-PCM": -25.3}, "energy_without_thermal_terms_by_ωB97M-V_kJ_per_mol": -0.2}, "other_saddles_or_held_points": {"about": "These are the structures' own B3LYP-D4 energies, with no thermal terms, above the reactants' complex. None is on the paths above.", "list": [{"between": ["an adduct", "an adduct"], "is_a_saddle": true, "energy_kJ_per_mol": -28.8, "changing_bonds_ang": ["N–H 1.30", "O–H 1.20"]}, {"between": ["the products' complex", "an adduct"], "is_a_saddle": true, "energy_kJ_per_mol": -25.9, "changing_bonds_ang": ["N–H 1.33", "N–Si 2.11", "O–H 1.17"]}, {"between": ["an adduct", "an adduct"], "is_a_saddle": true, "energy_kJ_per_mol": 16.2, "changing_bonds_ang": ["N–H 1.27", "O–H 1.24"]}, {"between": ["an adduct", "an adduct"], "is_a_saddle": true, "energy_kJ_per_mol": 16.7, "changing_bonds_ang": ["N–H 1.27", "O–H 1.03", "O–H 1.25", "O–H 1.53"]}, {"between": ["the reactants' complex", "intermediate 2"], "is_a_saddle": true, "energy_kJ_per_mol": 17.0, "changing_bonds_ang": ["Si–O 2.63"]}]}, "starts_in_the_search": 10101, "doubts": ["Some of these results are doubtful; see the notes after them."], "series": ["SiF₃ bound to N, in which what changes is the group that leaves", "SiF₃–NHSi(NH₂)₃ with each etchant"], "structures_ang": {"the separate cluster": ["N 0.958 1.540 -1.154", "Si -0.173 0.371 -0.635", "N -1.023 1.132 0.652", "N -0.908 -0.220 -2.062", "N 0.402 -1.086 0.161", "Si 0.631 -1.305 1.794", "F -0.702 -1.359 2.674", "F 1.518 -0.186 2.509", "F 1.370 -2.691 2.084", "H 1.450 2.126 -0.484", "H 1.519 1.382 -1.987", "H -1.227 2.128 0.588", "H -1.792 0.649 1.112", "H -1.236 0.429 -2.774", "H -1.487 -1.055 -2.037", "H 0.701 -1.854 -0.442"], "the reactants' complex": ["N 1.147 0.325 2.879", "Si 0.118 -0.167 1.599", "N -1.272 0.859 1.596", "N -0.530 -1.765 1.468", "N 1.141 0.008 0.203", "Si 2.422 1.053 0.022", "F 2.909 1.093 -1.497", "F 2.108 2.568 0.420", "F 3.730 0.699 0.866", "O -1.984 -1.770 -1.020", "O -2.331 1.022 -1.059", "O 0.324 -1.277 -2.365", "O -0.326 1.317 -3.008", "H 0.740 0.634 3.760", "H 2.033 -0.149 3.045", "H -2.143 0.464 1.953", "H -1.161 1.803 1.967", "H 0.144 -2.522 1.341", "H -1.204 -2.049 2.180", "H 0.884 -0.510 -0.648", "H -2.243 -0.820 -1.082", "H -1.535 -1.828 -0.138", "H -1.612 1.227 -1.699", "H -1.906 1.058 -0.166", "H -0.532 -1.593 -1.975", "H 0.638 -1.982 -2.950", "H 0.424 1.902 -2.828", "H 0.017 0.402 -2.866"], "saddle 1": ["N 0.832 0.534 3.062", "Si -0.047 0.048 1.683", "N -1.561 0.884 1.707", "N -0.480 -1.599 1.361", "N 0.972 0.439 0.327", "Si 1.764 1.825 -0.129", "F 3.356 1.722 -0.184", "F 1.454 3.025 0.875", "F 1.364 2.368 -1.576", "O -1.895 -1.428 -1.145", "O -2.244 1.371 -1.005", "O -0.076 -2.023 -3.069", "O 2.134 -0.683 -2.147", "H 0.383 0.579 3.975", "H 1.823 0.320 3.151", "H -2.406 0.324 1.825", "H -1.632 1.723 2.281", "H 0.287 -2.250 1.180", "H -1.123 -2.038 2.021", "H 1.068 -0.285 -0.396", "H -2.060 -0.459 -1.200", "H -1.423 -1.540 -0.280", "H -1.528 1.832 -1.467", "H -1.954 1.330 -0.055", "H -0.420 -1.678 -3.907", "H -0.770 -1.802 -2.392", "H 1.371 -1.185 -2.527", "H 2.809 -1.355 -1.969"], "intermediate 1": ["N -1.841 -0.377 1.351", "Si -1.934 -0.184 -0.370", "N -0.873 -1.450 -0.961", "N -3.550 -0.168 -0.921", "N -1.243 1.307 -0.898", "Si 0.344 1.940 -1.084", "F 1.029 2.336 -2.518", "F 1.381 2.127 0.183", "F -0.183 3.535 -0.904", "O 1.032 0.260 -1.315", "O 3.393 -0.499 -0.543", "O 0.753 0.173 2.321", "O 2.489 -1.797 1.644", "H -2.043 -1.311 1.713", "H -2.380 0.295 1.900", "H -0.678 -2.220 -0.318", "H -1.113 -1.848 -1.871", "H -3.769 0.080 -1.884", "H -4.218 -0.845 -0.559", "H -1.933 2.059 -0.883", "H 0.382 -0.547 -1.178", "H 1.065 0.919 1.780", "H 1.970 0.021 -1.012", "H 3.964 0.234 -0.266", "H -0.157 -0.029 1.969", "H 1.841 -1.106 1.948", "H 3.170 -0.990 0.293", "H 3.104 -1.913 2.384"], "saddle 2": ["N -0.689 1.138 -1.267", "Si 0.989 0.640 -1.564", "N 0.819 -1.045 -1.922", "N 1.841 1.477 -2.775", "N 1.797 0.928 -0.074", "Si 1.360 0.844 1.594", "F 2.975 0.612 2.062", "F 1.284 2.142 2.598", "F 0.955 -0.578 2.335", "O -0.248 -2.404 0.324", "O -2.863 -1.712 0.555", "O -2.411 0.078 2.539", "O -0.373 1.099 1.204", "H -0.922 2.087 -1.571", "H -1.412 0.509 -1.627", "H 0.182 -1.288 -2.684", "H 2.810 0.949 -0.193", "H 1.692 1.263 -3.759", "H 2.127 2.446 -2.646", "H -1.926 -2.021 0.436", "H 1.690 -1.560 -2.064", "H 0.125 -1.929 -0.467", "H -2.659 -0.630 1.887", "H -3.372 -2.510 0.761", "H -2.173 -0.395 3.351", "H 0.163 -1.966 1.089", "H -1.098 0.708 1.777", "H -0.666 1.120 0.102"], "intermediate 2": ["N -2.375 0.197 1.567", "Si -1.826 0.102 -0.034", "N -1.287 -1.664 -0.140", "N -3.118 0.396 -1.084", "N -0.418 0.987 -0.417", "Si 0.671 0.886 -1.757", "F 0.440 1.814 -3.093", "F 1.660 2.133 -1.097", "F -0.302 -0.349 -2.476", "O 2.579 2.099 1.486", "O 2.866 -0.619 0.854", "O 2.015 -0.121 -1.779", "O 0.695 -1.933 1.823", "H -3.005 0.945 1.850", "H -1.805 -0.122 2.348", "H -0.890 -1.860 -1.067", "H -2.056 -2.326 0.012", "H -4.020 -0.060 -0.967", "H -2.958 0.678 -2.048", "H -0.170 1.682 0.286", "H 2.218 2.223 0.583", "H -0.541 -1.873 0.572", "H 2.816 0.296 1.212", "H 1.513 -1.477 1.489", "H 1.841 -0.987 -2.175", "H 2.646 -0.500 -0.097", "H 0.982 -2.825 2.071", "H 1.832 2.279 2.078"], "saddle 3": ["N -2.455 1.550 -1.269", "Si -1.364 1.145 -0.018", "N -1.094 2.576 0.866", "N -1.763 -0.041 1.190", "N 0.104 0.519 -0.814", "Si 0.159 -0.874 -1.934", "F -0.615 -0.749 -3.375", "F 1.571 -0.259 -2.640", "F -1.273 -1.513 -1.249", "O 0.329 -0.481 2.960", "O 0.994 -2.276 -1.549", "O 1.887 0.159 0.958", "O 3.214 -1.928 0.031", "H -3.319 2.037 -1.039", "H -2.600 0.923 -2.057", "H -0.975 3.469 0.396", "H -0.613 2.559 1.762", "H 1.405 -0.108 1.805", "H -2.569 0.204 1.768", "H 0.581 1.306 -1.268", "H 4.001 -1.697 -0.487", "H -0.482 -0.304 2.393", "H -1.909 -0.982 0.821", "H 0.453 -2.948 -1.107", "H 0.300 0.180 3.668", "H 1.051 0.294 0.146", "H 2.466 -0.615 0.674", "H 2.516 -2.145 -0.633"], "intermediate 3": ["N -0.890 -2.982 -1.411", "Si -0.351 -1.383 -1.191", "N 0.392 -0.450 -2.441", "N -1.670 -0.458 -0.673", "N 1.029 -1.600 -0.012", "Si 0.787 -1.027 1.849", "F -0.517 -2.012 1.884", "F 0.541 -0.616 3.456", "F 2.196 -1.776 2.194", "O 0.814 0.522 1.316", "O -0.883 3.468 -0.026", "O 1.157 1.934 -1.037", "O -0.137 2.707 2.519", "H -1.734 -3.164 -1.950", "H -0.236 -3.758 -1.486", "H 1.278 -0.788 -2.820", "H -0.212 -0.182 -3.219", "H -1.614 0.556 -0.626", "H -2.343 -0.828 -0.007", "H 1.866 -1.117 -0.357", "H 0.506 1.253 1.916", "H -0.498 3.042 1.659", "H -0.204 2.927 -0.504", "H -1.736 3.093 -0.293", "H 1.190 1.458 -0.178", "H 0.889 1.211 -1.657", "H -0.912 2.562 3.082", "H 1.294 -2.591 0.016"], "saddle 4": ["N -1.566 0.286 0.255", "Si -0.921 0.323 -1.408", "N -1.456 -1.079 -2.182", "N -1.279 1.697 -2.312", "N 0.815 0.449 -1.002", "Si 1.444 1.939 0.289", "F 2.871 1.136 0.235", "F 1.166 2.945 -0.975", "F 2.149 3.183 1.168", "O 0.292 1.553 1.342", "O 1.018 -0.466 2.986", "O 1.242 -1.957 0.718", "O -1.407 -2.665 0.691", "H -2.481 0.732 0.360", "H -0.701 0.912 0.893", "H -1.610 -1.940 -1.661", "H 1.386 0.508 -1.852", "H -0.776 2.572 -2.189", "H -2.170 1.817 -2.787", "H 1.108 -0.426 -0.533", "H -1.263 -1.254 -3.166", "H -0.428 -2.547 0.726", "H 1.976 -2.589 0.721", "H 1.825 -0.225 3.464", "H 1.281 -1.488 1.590", "H -1.643 -0.676 0.627", "H 0.768 0.345 2.469", "H -1.640 -3.085 1.533"], "the products' complex": ["N -1.225 0.155 1.339", "Si -1.922 0.363 -0.190", "N -1.679 -1.126 -1.248", "N -3.610 0.421 -0.065", "N -0.959 1.499 -1.050", "Si 2.714 1.050 0.444", "F 1.351 1.575 1.343", "F 3.417 2.510 0.726", "F 4.117 0.561 -0.396", "O 0.799 -2.021 1.479", "O 1.029 -1.834 -1.298", "O 1.812 0.842 -0.938", "O 2.923 -0.181 1.569", "H -0.383 0.686 1.572", "H -1.804 -0.037 2.153", "H -0.661 -1.395 -1.341", "H 0.857 1.102 -0.896", "H -4.213 0.295 -0.876", "H -4.053 1.018 0.631", "H -0.937 2.447 -0.671", "H -2.041 -0.999 -2.203", "H -1.090 1.560 -2.062", "H 1.013 -2.064 -0.339", "H -2.166 -1.946 -0.867", "H 1.554 -1.409 1.624", "H 1.423 -0.934 -1.303", "H 0.022 -1.422 1.461", "H 3.711 -0.718 1.400"]}, "notes_on_the_results": {"doubts": ["For saddle 1: the surface is so flat that the vibrations don't confirm it as a saddle."]}, "run_times": ["search by a learned potential (OrbMol-v2) plus a model of solvation (28 atoms): 760 s on 32 vCPUs (AMD EPYC).", "convergence of saddles, with the descents to their ends, by B3LYP-D4 in C-PCM water, in PySCF, 10 runs (28 atoms): 387 to 1,847 s each on 8 vCPUs (AMD EPYC, Intel Xeon).", "relaxation of the lowest candidates by B3LYP-D4 in C-PCM water, in PySCF, 6 runs (16 to 28 atoms): 146 to 520 s each on 8 vCPUs (AMD EPYC, Intel Xeon).", "vibrations by B3LYP-D4 in C-PCM water, in PySCF, 9 runs (28 atoms): 474 to 685 s each on 32 vCPUs (AMD EPYC, Intel Xeon).", "def2-TZVPD single points in PySCF, in four functionals in SMD water, and in ωB97M-V also in C-PCM and a vacuum, 10 runs (28 atoms): 499 to 801 s each on 8 vCPUs (AMD EPYC, Intel Xeon).", "search by a learned potential (OrbMol-v2) plus a model of solvation, 3 runs (12 to 16 atoms): 157 to 287 s each on 16 vCPUs (AMD EPYC, Intel Xeon).", "vibrations by B3LYP-D4 in C-PCM water, in PySCF (16 atoms): 237 s on 16 vCPUs (AMD EPYC).", "relaxation of the lowest candidates by B3LYP-D4 in C-PCM water, in PySCF, 4 runs (3 to 13 atoms): 16 to 133 s each on 4 vCPUs (AMD EPYC).", "vibrations by B3LYP-D4 in C-PCM water, in PySCF, 4 runs (3 to 13 atoms): 7 to 235 s each on 4 vCPUs (AMD EPYC, Intel Xeon).", "search by a learned potential (OrbMol-v2) plus a model of solvation, 2 runs (3 to 6 atoms): 10 to 93 s each on 4 vCPUs (AMD EPYC).", "def2-TZVPD single points in PySCF, in four functionals in SMD water, and in ωB97M-V also in C-PCM and a vacuum, 5 runs (3 to 16 atoms): 18 to 313 s each on 4 vCPUs (AMD EPYC, Intel Xeon)."]}